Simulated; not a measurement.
{"formula": "VFe6Al5", "space_group": "C2/m", "property": "plasma frequency and Fermi velocity", "method": {"name": "r²SCAN", "program": "The DFT code and BoltzTraP2 26.3.1", "known_error": "In our tests on 28 metals, its plasma frequencies missed the measured ones by 13% in the median and were mostly too high, most of all in the magnets Fe and FeSn, at 1.7 and 2.6 times the measured."}, "notes": ["BoltzTraP2 interpolated the bands from 1691 irreducible k-points. The sums over the Fermi surface are at 300 K, without spin–orbit coupling. The plasma frequency is Drude's, unscreened. All electrons are taken to have one mean free path λ, which isn't calculated. Correlations that make electrons heavier are left out.", "These are the figures of the magnetic order that is given, and can change much with that order.", "The remaining notes are on the crystal's structure and ground state.", "r²SCAN puts the magnetic metals Cr, Fe and Co too low in energy beside many of their compounds, so one that has been made can seem unstable, most of all where that element is among its competing phases.", "r²SCAN can give a metal moments that are too large, or that the real one lacks, and can choose the wrong order."], "caution": "The crystal's structure or ground state is in some doubt; see the notes after the results.", "values": {"plasma_frequency_eV": 1.81, "rms_fermi_velocity_1e5_m_per_s": 1.98, "resistivity_times_mean_free_path_1e-16_ohm_m2": 32.4, "lowest_plasma_frequency_eV": 1.25, "highest_plasma_frequency_eV": 2.52, "resistivity_times_mean_free_path_along_best_axis_1e-16_ohm_m2": 18.6, "resistivity_times_mean_free_path_along_worst_axis_1e-16_ohm_m2": 56.1}, "structure": {"cell": {"a": 12.783, "b": 5.837, "c": 4.066, "beta": 105.82}, "sites": [["V", "2a", 0, 0, 0], ["Fe", "4h", 0, 0.2447, 0.5], ["Fe", "8j", 0.1721, 0.2476, 0.139], ["Al", "2b", 0, 0.5, 0], ["Al", "4i", 0.1614, 0, 0.636], ["Al", "4i", 0.3391, 0, 0.3659]], "relaxed_in": "r²SCAN", "starting_structure": "a calculated one from the Alexandria database"}, "ground_state": {"method": "r²SCAN", "program": "dft", "energy_above_hull_meV_per_atom": 72, "magnetic_order": "antiferromagnetic"}, "notes_on_the_results": {"notes": ["The plasma frequency is 2.52 eV at 8° from [10−1], 1.37 along b and 1.25 at 24° from the normal to the ab plane, with a root mean square of 1.81. On their own k-mesh, these sums have 0.39 states per eV and atom at the Fermi level.", "The resistivity times λ is 18.6 × 10⁻¹⁶ Ω m² at 8° from [10−1], 48.0 along b and 56.1 at 24° from the normal to the ab plane, with a harmonic mean of 32.4.", "The remaining notes are on the crystal's structure and ground state.", "The crystal's relaxation began in space group Immm with 12 atoms in the primitive cell, and didn't keep that symmetry.", "Against the structure on which the magnetic orders were first compared, the lowest one's relaxation strains the crystal by up to 2.4% and shifts atoms by up to 0.13 Å."]}, "run_times": {"this_property": ["r²SCAN single point with band energies, 12 runs (24 atoms, 288 k-points, spin-polarised): from 78 s (bands at 261 k-points) to 2.2 min (bands at 320 k-points) on 16 vCPUs (AMD EPYC), summing to 23 min.", "BoltzTraP2, band interpolation and Boltzmann transport, 4 runs (24 atoms): from 4 s (20 bands, 224 irreducible k-points) to 15 s (20 bands, 1,691 irreducible k-points) on 4 vCPUs (AMD EPYC), summing to 32 s.", "Together these used 6.1 vCPU-hours."]}}